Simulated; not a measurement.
{"reaction": "NbOI3 → NbOI2 + I", "what": "Loss of I from triiodooxoniobium as a radical, in the gas", "about": "Each species is calculated as one uncharged molecule in vacuum, in its lowest form found, whatever its form in a real solid, liquid or vapour. Molecules are chosen to fill series, and some have never been made.", "series": ["Loss of I from MOI3 as a radical, in the gas", "Loss of X from Nb(O)X3 as a radical, in the gas"], "method": {"program": "The DFT code, in Gaussian basis sets, with all electrons and scalar relativity (X2C).", "structures": "Shapes, conformers and spins were searched with the learned potential OrbMol-v2. The lowest few of each spin were then relaxed in PBE0-D3(BJ), which also gave the harmonic vibrations. That used x2c-TZVPPall on C and H, and the energies' basis on other atoms.", "energies": "Single points on those structures, each with a search for lower electronic states, in x2c-TZVPPall (quadruple zeta from K on) with added diffuse functions, and with no counterpoise correction. Open shells are unrestricted, and so is a singlet where that lowers it. Each species has the spin that is lowest in ωB97M-V, which is the main method. ωB97M(2) is a double hybrid. Its second-order term can fail badly for a partly filled d shell, above all in the first row.", "CCSD(T)": "On restricted Hartree–Fock orbitals, in x2c-TZVPPall, plus MP2's change on going to x2c-QZVPPall with added diffuse functions. Hf to Hg instead have cc-pwCVTZ-PP and cc-pwCVQZ-PP, with core potentials. The valence is correlated, with any shells just under it, and the rest is frozen. It isn't extrapolated to a complete basis.", "thermal_terms": "An ideal gas at 1 bar, of rigid rotors with PBE0-D3(BJ)'s unscaled harmonic vibrations. The entropy of modes under about 100 cm⁻¹ is damped by Grimme's formula. Only one conformer counts, so entropies and free energies of floppy molecules are rough. All the methods share these terms, and the spin–orbit shift.", "charges_and_bond_orders": "Intrinsic charges and spin populations come from the DFT code's own form of intrinsic atomic orbitals, and bond orders are Wiberg–Mayer indices in similar orbitals.", "spin_orbit_coupling": "Its shift is that of self-consistent two-component PBE0, in a triple-zeta basis with spin–orbit core potentials on heavy atoms. A light degenerate radical has its first-order lowering instead, and a free F, Cl or Br atom has its hydride's shift plus that lowering (an atom's from the DFT code's built-in PBE atom)."}, "check_against_measurements": "This reaction counts as unchecked, as the check had too few cases like it. On 30 measured transition metals' bond enthalpies (nearly all to F, Cl or methyl, and none of them to Zr or Hf), ωB97M-V is off by a mean of 18 kJ/mol (4.8%), and passes the marks that were set beforehand.", "check_of_the_search": "Of 139 random reactions that were searched again, with 2.5 times the effort and other random starts, 0 of 263 species and 2 of 32 saddles came out over 4 kJ/mol lower. The largest fall in a barrier was 41 kJ/mol (13%). The reaction enthalpies moved by a mean of 0.1 kJ/mol (0.04%). That leaves out 1 whose repeat hadn't ended.", "doubts": ["Some of these results are doubtful; see the notes after them."], "products_less_reactants": {"enthalpy_at_298_K_kJ_per_mol": {"ωB97M-V": 267.6, "PBE0-D3(BJ)": 293.5, "r²SCAN-D4": 301.6, "ωB97M(2)": 298.1, "CCSD(T)": 293.3}, "agreement": "The 5 values agree on its sign. They span 34 kJ/mol, or 13% of ωB97M-V's.", "its_parts_kJ_per_mol": {"ωB97M-V electronic energy": 300.3, "spin–orbit shift": -30.9, "PBE0-D3(BJ) zero-point energy": -3.5, "heating to 298 K": 1.6}, "PBE0-D3(BJ)_entropy_at_298_K_J_per_mol_K": 151, "ωB97M-V_Gibbs_energy_at_1_bar_kJ_per_mol": {"298 K": 223, "500 K": 192, "700 K": 161}, "D3(BJ)_dispersion's_part_of_PBE0's_value_kJ_per_mol": 12.6}, "the_broken_bond_in_PBE0-D3(BJ)": {"ligand": "I", "distances_Å": {"Nb–I": 2.633}, "bond_order": 1.06, "relaxed_force_constant_N_per_m": 184, "ligand's_intrinsic_charge_e": -0.22, "ligand's_Bader_charge_e": -0.42, "electronic_energy_to_part_the_unrelaxed_fragments_kJ_per_mol": 338, "their_relaxation_afterwards_kJ_per_mol": {"the rest": -13, "the ligand": 0}}, "ceilings_on_the_rate": {"method": "A rough ceiling, as no path was searched: the equilibrium constant, times the rate at which the two products would rejoin if every collision of hard spheres 5 Å across did so, and at most kT/h. A barrier to rejoining, a change of spin or the need to line up makes the real rate lower, perhaps by powers of ten. It's the forward rate alone, in the high-pressure limit, so a small molecule at a reactor's pressure can be far slower, and a surface far faster. The rates aren't checked against measurements, and an error of 10 kJ/mol changes one 8-fold at 300 °C. The methods share their entropies, whose error can be tenfold too, and isn't in the spread.", "200 °C": {"log10_of_the_rate_per_s": {"ωB97M-V": -12.0, "PBE0-D3(BJ)": -14.9, "r²SCAN-D4": -15.8, "ωB97M(2)": -15.4, "CCSD(T)": -14.9}, "spread_across_methods_in_powers_of_ten": 3.8, "in_ωB97M-V": {"set_by": "the products' parting", "ΔH_kJ_per_mol": 267, "log10_of_the_prefactor_of_exp(−ΔH/RT)_per_s": 17.5}}, "300 °C": {"log10_of_the_rate_per_s": {"ωB97M-V": -6.9, "PBE0-D3(BJ)": -9.2, "r²SCAN-D4": -10.0, "ωB97M(2)": -9.7, "CCSD(T)": -9.2}, "spread_across_methods_in_powers_of_ten": 3.1, "in_ωB97M-V": {"set_by": "the products' parting", "ΔH_kJ_per_mol": 267, "log10_of_the_prefactor_of_exp(−ΔH/RT)_per_s": 17.4}}, "400 °C": {"log10_of_the_rate_per_s": {"ωB97M-V": -3.3, "PBE0-D3(BJ)": -5.3, "r²SCAN-D4": -5.9, "ωB97M(2)": -5.7, "CCSD(T)": -5.3}, "spread_across_methods_in_powers_of_ten": 2.6, "in_ωB97M-V": {"set_by": "the products' parting", "ΔH_kJ_per_mol": 266, "log10_of_the_prefactor_of_exp(−ΔH/RT)_per_s": 17.4}}}, "species": [{"species": "NbOI3", "name": "triiodooxoniobium", "formula": "I3NbO", "spin": "singlet", "starts_relaxed": {"by the learned potential": 16, "by DFT, until clearly higher": 3}, "in_PBE0-D3(BJ)": {"bonds_to_the_centre": [{"ligand": "O", "count": 1, "distances_Å": {"Nb–O": 1.667}, "bond_order": 2.1, "relaxed_force_constant_N_per_m": 870, "ligand's_intrinsic_charge_e": -0.43}, {"ligand": "I", "count": 3, "distances_Å": {"Nb–I": 2.633}, "bond_order": 1.06, "relaxed_force_constant_N_per_m": 184, "ligand's_intrinsic_charge_e": -0.22}], "angles_degrees": {"I–Nb–I": [111], "I–Nb–O": [108]}, "centre's_charge_e": {"intrinsic": 1.09, "Bader": 2.09}, "dipole_moment_D": 1.32, "highest_filled_level_eV": -8.02, "orbital_gap_eV": 4.47, "zero_point_energy_kJ_per_mol": 14.1, "entropy_at_298_K_J_per_mol_K": 403, "strongest_harmonic_infrared_bands_[cm⁻¹,km/mol]": [[178, 1], [195, 1], [292, 109], [1048, 143]], "atoms_Å": "Nb 0.000 0.000 0.000; O 1.213 -0.910 -0.692; I 0.870 2.478 0.186; I -0.505 -1.016 2.376; I -2.107 -0.156 -1.572"}}, {"species": "NbOI2", "name": "diiodooxoniobium", "formula": "I2NbO", "spin": "doublet", "⟨S²⟩_in_ωB97M-V": 0.755, "starts_relaxed": {"by the learned potential": 16, "by DFT, until clearly higher": 5}, "in_PBE0-D3(BJ)": {"bonds_to_the_centre": [{"ligand": "O", "count": 1, "distances_Å": {"Nb–O": 1.669}, "bond_order": 2.13, "relaxed_force_constant_N_per_m": 860, "ligand's_intrinsic_charge_e": -0.46}, {"ligand": "I", "count": 2, "distances_Å": {"Nb–I": 2.653}, "bond_order": 0.99, "relaxed_force_constant_N_per_m": 171, "ligand's_intrinsic_charge_e": -0.32}], "angles_degrees": {"I–Nb–I": [130], "I–Nb–O": [115]}, "centre's_charge_e": {"intrinsic": 1.09, "Bader": 1.87}, "centre's_intrinsic_spin_population": 1.11, "dipole_moment_D": 1.12, "highest_filled_level_eV": -7.09, "orbital_gap_eV": 3.27, "zero_point_energy_kJ_per_mol": 10.6, "entropy_at_298_K_J_per_mol_K": 373, "strongest_harmonic_infrared_bands_[cm⁻¹,km/mol]": [[167, 3], [189, 4], [308, 65], [1043, 200]], "atoms_Å": "Nb 0.000 0.000 0.000; O 0.637 -0.984 -1.188; I 0.279 2.604 -0.422; I -1.138 -1.272 2.030"}}, {"species": "I", "name": "iodine atom", "formula": "I", "smiles": "[I]", "spin": "doublet", "⟨S²⟩_in_ωB97M-V": 0.753}], "notes_on_the_results": {"doubts": ["ωB97M-V's reaction energy is 26 kJ/mol below CCSD(T)'s 326 (both electronic), so the main value is unsure."]}, "run_times": ["search over shapes, conformers and spins, with the learned potential OrbMol-v2, 2 runs (4 to 5 atoms): 19 to 21 s each on 4 vCPUs (AMD EPYC).", "PBE0-D3(BJ) relaxations and vibrations, in the DFT code (5 atoms): 610 s on 8 vCPUs (AMD EPYC).", "single points in four functionals, with PBE0's charges and bond orders, in the DFT code (5 atoms): 103 s on 8 vCPUs (AMD EPYC).", "PBE0-D3(BJ) relaxations and vibrations, in the DFT code, 2 runs (1 to 4 atoms): 6 to 1,996 s each on 4 vCPUs (AMD EPYC).", "single points in four functionals, with PBE0's charges and bond orders, in the DFT code, 2 runs (1 to 4 atoms): 7 to 218 s each on 4 vCPUs (AMD EPYC).", "PBE0 single points without and with spin–orbit coupling, in the DFT code, 3 runs (1 to 5 atoms): 4 to 61 s each on 4 vCPUs (AMD EPYC).", "CCSD(T) in a triple-zeta basis, and MP2 in a quadruple-zeta one, in the DFT code, 2 runs (4 to 5 atoms): 128 to 228 s each on 16 vCPUs (AMD EPYC).", "CCSD(T) in a triple-zeta basis, and MP2 in a quadruple-zeta one, in the DFT code (1 atoms): 5 s on 4 vCPUs (AMD EPYC).", "PBE0-D3(BJ) single points of the two unrelaxed fragments, in the DFT code (4 atoms): 29 s on 4 vCPUs (AMD EPYC)."]}